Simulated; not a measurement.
{"material": "amorphous Si₉₁N₉ at 2.327 g/cm³", "family": "covalent amorphous films", "design": {"base": "Si", "second": "N", "second_percent": 9, "third": null, "third_percent": 0, "fourth": null, "fourth_percent": 0, "packing": 97}, "nominal_atomic_percent": {"N": 9.0, "Si": 91.0}, "method": "One cell of this glass, which learned potentials quenched from the melt and DFT then relaxed. One cell's values scatter about the glass's. Springs hindered gas molecules from forming while it was hot, and where there is Si they also hinder any O from bonding to C or H. The density is an input. So fast a quench leaves far more dangling bonds than a real film has, and the composition may really crystallise or unmix. VASP then calculated the cells in r²SCAN+rVV10 at one k-point, without spin. A cell counts as relaxed if no force is over 0.15 eV/Å. A learned potential proposes how the ions follow a strain or a field, and directions in which it slides are pinned. That can leave one cell's modulus a fifth too high. The moduli are Voigt's averages, an upper bound. Neighbours are counted within 0.4 Å of the sum of their covalent radii but not across four-membered rings, and their means are over the atoms other than hydrogen. The mean bond length averages each kind of bond's median, and leaves out bonds to hydrogen. The formation energy is from the elements' crystals and molecules, whose runs had their own cutoff and k-meshes, with no correction. The electrons' responses are plain r²SCAN's. The spectrum is of independent electrons on a finer mesh, with the empty bands raised by HSE06's shift. The index is at 633 nm, from ε∞ in a finite field, with that spectrum's dispersion. A defect's absorption can pull a cell's index below √ε∞.", "check_against_measurements": {"summary": "Against measurements on deposited films, at their measured densities, this method's mean error, and its root-mean-square error in a change, were: Young's modulus 15% high and 31% (9 cases, and 4 with no value); index 31% high and 76% (10 cases, and 7 with no value); dielectric constant κ 4% low and 23% (13 cases, and 1 with no value). Over amorphous materials of all sorts, they were 1% high and 2% for 50 bond lengths, and 1% high and 13% for 53 coordination numbers. The index did no better than predicting no change. No formation energy or thermal conductivity was compared.", "properties": {"Young's modulus": {"bar": "missed, with an error in a change of 31%, against a bar of 22% and 143% for predicting no change", "least_change_taken_as_resolved": "37%"}, "dielectric constant κ": {"bar": "missed, with an error in a change of 23%, against a bar of 15% and 40% for predicting no change", "least_change_taken_as_resolved": "27%"}, "mean bond length": {"bar": "missed, with an error in a change of 2.7% among films, against a bar of 2% and 22% for predicting no change", "least_change_taken_as_resolved": "4%"}, "mean coordination number": {"bar": "missed, with an error in a change of 13% (15% among films), against a bar of 10% and 69% for predicting no change", "least_change_taken_as_resolved": "17%"}}, "failed": {"refractive index": "an error in a change of 76%, against a bar of 3.5% and 18% for predicting no change"}}, "atoms_in_the_cell": {"N": 10, "Si": 93}, "density_g_per_cm3": 2.327, "youngs_modulus_gpa": 120.842, "mean_coordination": 3.903, "mean_bond_length_angstrom": 2.28, "formation_energy_ev_per_atom": 0.105, "pressure_gpa": -1.422, "bulk_modulus_gpa": 74.427, "shear_modulus_gpa": 49.147, "hse06_gap_between_levels_at_gamma_ev": 0.482, "failures": ["It gave no response to a field. Its ε∞ was very uneven or far too large, as a level in the gap can make it, and is left out."], "structure_from_the_learned_potential": {"cubic_cell_side_angstrom": 12.523, "positions_angstrom": {"N": [[7.552, 8.297, 2.796], [8.984, 4.895, 6.758], [7.539, 6.312, 4.641], [9.892, 8.748, 1.217], [8.58, 3.911, 4.047], [6.473, 5.854, 1.954], [7.457, 12.352, 9.879], [11.12, 11.174, 1.997], [9.339, 6.121, 2.413], [10.826, 10.945, 11.824]], "Si": [[6.742, 11.13, 4.579], [6.676, 9.276, 10.562], [2.784, 12.116, 12.019], [7.742, 6.596, 2.942], [6.695, 11.297, 7.018], [7.548, 11.422, 11.391], [0.851, 9.284, 3.293], [10.477, 2.399, 9.15], [12.45, 3.631, 8.663], [5.41, 0.745, 6.793], [1.674, 1.181, 0.915], [0.297, 1.971, 11.693], [0.72, 2.495, 4.498], [9.258, 5.761, 9.78], [1.312, 6.097, 11.161], [0.074, 9.562, 6.826], [6.034, 2.04, 3.438], [11.643, 9.177, 8.965], [8.734, 3.894, 8.219], [11.682, 11.143, 10.308], [7.095, 2.576, 12.239], [5.77, 4.294, 11.339], [2.878, 9.548, 4.347], [10.454, 2.012, 11.522], [3.64, 3.196, 11.166], [5.948, 3.918, 6.189], [8.883, 9.354, 2.526], [6.608, 6.029, 0.187], [3.503, 2.605, 0.882], [5.077, 0.25, 4.538], [7.891, 11.457, 2.531], [5.652, 1.689, 1.235], [1.895, 12.398, 8.172], [6.318, 12.005, 0.851], [2.364, 8.888, 10.052], [10.0, 9.608, 4.639], [9.199, 3.469, 0.434], [4.896, 5.756, 2.757], [10.926, 11.832, 5.029], [3.299, 11.765, 3.469], [10.64, 0.054, 8.638], [1.01, 0.059, 10.382], [1.316, 0.567, 3.142], [11.935, 8.337, 4.829], [12.236, 11.906, 6.978], [11.381, 5.8, 8.723], [10.224, 6.164, 6.708], [2.523, 4.026, 4.186], [2.308, 9.736, 12.214], [2.245, 6.898, 7.419], [6.313, 8.929, 3.914], [10.281, 1.221, 3.833], [1.515, 5.263, 5.924], [7.899, 7.667, 9.318], [12.319, 11.33, 3.252], [9.698, 12.294, 12.121], [10.096, 6.991, 1.01], [0.7, 4.816, 1.603], [8.871, 5.65, 12.056], [4.152, 6.134, 8.553], [2.975, 4.618, 1.939], [6.637, 3.494, 9.277], [9.633, 4.38, 2.723], [4.197, 1.064, 10.342], [5.377, 7.874, 11.937], [4.669, 3.886, 8.097], [9.919, 12.449, 1.946], [7.027, 7.633, 5.703], [11.933, 5.967, 5.092], [4.203, 11.228, 1.292], [0.616, 7.309, 9.242], [3.227, 10.341, 8.409], [4.108, 8.929, 1.009], [9.133, 8.363, 6.415], [12.494, 6.697, 0.553], [0.605, 8.883, 1.0], [8.435, 11.687, 8.538], [1.346, 3.055, 6.804], [4.833, 3.902, 4.213], [1.354, 3.792, 10.621], [3.573, 6.978, 10.677], [8.213, 2.203, 4.353], [6.004, 7.452, 7.841], [11.12, 9.974, 0.734], [11.9, 4.248, 3.437], [7.389, 2.096, 6.627], [9.286, 9.366, 8.504], [7.921, 4.82, 5.379], [3.53, 1.667, 8.009], [5.56, 9.733, 8.429], [2.365, 9.119, 6.632], [4.286, 8.066, 3.172], [6.612, 1.316, 10.247]]}}, "structure_relaxed_by_dft": {"cubic_cell_side_angstrom": 12.523, "positions_angstrom": {"N": [[7.501, 8.32, 2.755], [9.07, 4.892, 6.736], [7.565, 6.344, 4.645], [9.881, 8.758, 1.212], [8.574, 3.94, 4.024], [6.377, 5.848, 1.997], [7.497, 12.319, 9.892], [11.091, 11.177, 1.979], [9.26, 6.159, 2.36], [10.847, 10.955, 11.818]], "Si": [[6.709, 11.121, 4.553], [6.703, 9.241, 10.587], [2.825, 12.129, 11.994], [7.679, 6.619, 2.932], [6.824, 11.19, 7.005], [7.568, 11.396, 11.415], [0.862, 9.318, 3.249], [10.56, 2.395, 9.115], [0.049, 3.623, 8.565], [5.624, 0.653, 6.854], [1.721, 1.189, 0.895], [0.334, 2.104, 11.759], [12.366, 2.343, 4.305], [9.263, 5.729, 9.76], [1.363, 6.131, 11.103], [0.095, 9.577, 6.788], [6.03, 2.026, 3.494], [11.675, 9.197, 8.921], [8.78, 3.832, 8.166], [11.735, 11.153, 10.313], [7.128, 2.566, 12.317], [5.807, 4.268, 11.366], [2.863, 9.57, 4.351], [10.496, 2.047, 11.518], [3.68, 3.184, 11.251], [6.082, 3.893, 6.266], [8.836, 9.382, 2.5], [6.562, 6.001, 0.225], [3.533, 2.629, 0.978], [5.064, 0.256, 4.61], [7.864, 11.502, 2.507], [5.666, 1.662, 1.293], [1.959, 12.516, 8.19], [6.246, 11.983, 0.843], [2.431, 8.904, 10.009], [9.926, 9.65, 4.627], [9.203, 3.483, 0.427], [4.795, 5.708, 2.844], [10.959, 11.767, 5.052], [3.224, 11.841, 3.563], [10.699, 0.047, 8.656], [1.024, 0.129, 10.406], [1.213, 0.645, 3.113], [11.879, 8.443, 4.741], [12.295, 11.938, 6.983], [11.396, 5.797, 8.737], [10.268, 6.199, 6.707], [2.603, 3.848, 4.605], [2.32, 9.709, 12.205], [2.217, 6.889, 7.408], [6.261, 8.928, 3.883], [10.283, 1.175, 3.924], [1.39, 5.503, 5.745], [7.89, 7.618, 9.308], [12.311, 11.346, 3.217], [9.722, 12.319, 12.11], [10.068, 7.006, 0.973], [0.608, 4.598, 1.383], [8.845, 5.654, 12.033], [4.14, 6.077, 8.53], [2.803, 4.444, 2.237], [6.689, 3.525, 9.312], [9.583, 4.438, 2.674], [4.356, 1.025, 10.551], [5.385, 7.873, 11.969], [4.696, 3.809, 8.097], [9.907, 12.479, 1.949], [7.018, 7.66, 5.695], [11.836, 6.122, 4.935], [4.143, 11.179, 1.401], [0.655, 7.351, 9.223], [3.259, 10.388, 8.367], [4.061, 8.886, 1.041], [9.12, 8.394, 6.418], [0.01, 6.642, 0.491], [0.605, 8.852, 0.975], [8.509, 11.631, 8.574], [0.872, 3.23, 6.273], [4.903, 3.908, 4.348], [1.453, 3.818, 10.553], [3.621, 6.984, 10.652], [8.229, 2.233, 4.356], [6.001, 7.402, 7.816], [11.118, 9.973, 0.732], [11.828, 4.416, 3.273], [7.532, 2.059, 6.613], [9.308, 9.318, 8.54], [7.971, 4.856, 5.384], [3.892, 1.471, 8.236], [5.592, 9.69, 8.442], [2.385, 9.117, 6.62], [4.232, 8.029, 3.211], [6.734, 1.333, 10.311]]}}, "run_times": ["melt and quenches on learned NEPs in LAMMPS, and an anneal on PET-MAD-S 1.6, 6 runs (97 to 104 atoms): 4,532 to 6,489 s each on 4 vCPUs (AMD EPYC, Intel Xeon).", "r²SCAN+rVV10 relaxation in VASP, 6 runs (97 to 104 atoms): 517 to 2,589 s each on 16 vCPUs (AMD EPYC).", "r²SCAN response to a field in VASP, with no result, 2 runs: 70 to 86 s each on 16 vCPUs (AMD EPYC, Intel Xeon).", "r²SCAN+rVV10 elastic constants in VASP, 6 runs (97 to 104 atoms): 830 to 1,962 s each on 16 vCPUs (AMD EPYC).", "HSE06 levels in VASP, 4 runs (98 to 104 atoms): 149 to 842 s each on 16 vCPUs (AMD EPYC, Intel Xeon).", "r²SCAN optical spectrum in VASP, 4 runs (98 to 104 atoms): 864 to 1,171 s each on 16 vCPUs (AMD EPYC, Intel Xeon).", "r²SCAN response to a field in VASP, 2 runs (98 to 103 atoms): 1,573 to 3,395 s each on 16 vCPUs (AMD EPYC, Intel Xeon).", "r²SCAN+rVV10 force constants in VASP, 2 runs (98 to 103 atoms): 938 to 1,057 s each on 16 vCPUs (AMD EPYC)."]}